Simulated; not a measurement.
{"series": "H replaced by X (2.6 per nm², or 1/3 for each (1×1) cell of the unreconstructed face), on Si(111), with one H on each top Si atom", "what_changes": "the halogen X", "about": "These values are gathered from the members' own records, and the series may have further members that aren't given here. A pair of members is compared in the methods that have both. The methods disagree on it if two put it in opposite orders, each by more than any stated margin, and it's otherwise too close to tell if one is within that margin. Signs are counted likewise. A percentage is null where the mean size is within the margin. Agreement between methods doesn't show that they're right.", "quantities": [{"quantity": "the mean energy of H(surface) + HX(g) → X(surface) + H₂(g), in eV", "methods_and_checks": ["r²SCAN+rVV10, on the lowest structures that a search on learned potentials and DFT's relaxations found. A mean or a change counts from the starting surface. RPBE, rev-vdW-DF2 and HSE06 are single points on the r²SCAN+rVV10 structures and lattice, and of those only rev-vdW-DF2 has dispersion. The cell keeps the untreated lattice, so a modified layer can be strained. Energies have no zero-point, thermal or spin–orbit terms, and none is a barrier. Against measurements, r²SCAN+rVV10 overbound atoms on metals by a mean 12% of their bonds (28% for halogens), where RPBE erred by 5%, and its shifts of levels were off by 38%. Both missed our marks. No binding energy was checked on a semiconductor."], "members": [{"member": "F", "note": "The added atoms lie on the surface, and break none of its back bonds.", "r²SCAN+rVV10": -1.02, "RPBE": -0.84, "rev-vdW-DF2": -0.98, "HSE06": -0.82}, {"member": "Cl", "note": "The added atoms lie on the surface, and break none of its back bonds.", "r²SCAN+rVV10": -0.87, "RPBE": -0.64, "rev-vdW-DF2": -0.88, "HSE06": -0.66}, {"member": "Br", "note": "The added atoms lie on the surface, and break none of its back bonds.", "r²SCAN+rVV10": -0.96, "RPBE": -0.68, "rev-vdW-DF2": -0.96, "HSE06": -0.72}, {"member": "I", "note": "The added atoms lie on the surface, and break none of its back bonds.", "r²SCAN+rVV10": -1.0, "RPBE": -0.67, "rev-vdW-DF2": -1.0, "HSE06": -0.74}], "agreement": {"margin": 0.03, "all methods": {"on_each_member's_sign": {"agree": 4, "disagree": 0}, "on_each_pair's_order": {"agree": 2, "disagree": 0, "too_close_to_tell": 4}}, "RPBE against r²SCAN+rVV10": {"on_each_member's_sign": {"agree": 4, "disagree": 0}, "on_each_pair's_order": {"agree": 3, "disagree": 0, "too_close_to_tell": 3}, "mean_difference": 0.255, "mean_absolute_difference_as_percent_of_the_mean_size": 26.5, "mean_absolute_difference_in_changes_between_members_as_percent_of_their_mean_size": 102.0}, "rev-vdW-DF2 against r²SCAN+rVV10": {"on_each_member's_sign": {"agree": 4, "disagree": 0}, "on_each_pair's_order": {"agree": 4, "disagree": 0, "too_close_to_tell": 2}, "mean_difference": 0.0075, "mean_absolute_difference_as_percent_of_the_mean_size": 1.3, "mean_absolute_difference_in_changes_between_members_as_percent_of_their_mean_size": 30.6}, "HSE06 against r²SCAN+rVV10": {"on_each_member's_sign": {"agree": 4, "disagree": 0}, "on_each_pair's_order": {"agree": 4, "disagree": 0, "too_close_to_tell": 2}, "mean_difference": 0.228, "mean_absolute_difference_as_percent_of_the_mean_size": 23.6, "mean_absolute_difference_in_changes_between_members_as_percent_of_their_mean_size": 42.9}}}, {"quantity": "the rise of the vacuum level over the slab's inside, in eV", "methods_and_checks": ["r²SCAN+rVV10, on the lowest structures that a search on learned potentials and DFT's relaxations found. A mean or a change counts from the starting surface. RPBE, rev-vdW-DF2 and HSE06 are single points on the r²SCAN+rVV10 structures and lattice, and of those only rev-vdW-DF2 has dispersion. The cell keeps the untreated lattice, so a modified layer can be strained. Energies have no zero-point, thermal or spin–orbit terms, and none is a barrier. Against measurements, r²SCAN+rVV10 overbound atoms on metals by a mean 12% of their bonds (28% for halogens), where RPBE erred by 5%, and its shifts of levels were off by 38%. Both missed our marks. No binding energy was checked on a semiconductor."], "members": [{"member": "F", "r²SCAN+rVV10": 0.62, "RPBE": 0.58, "rev-vdW-DF2": 0.6, "HSE06": 0.66}, {"member": "Cl", "r²SCAN+rVV10": 0.57, "RPBE": 0.54, "rev-vdW-DF2": 0.54, "HSE06": 0.61}, {"member": "Br", "r²SCAN+rVV10": 0.51, "RPBE": 0.47, "rev-vdW-DF2": 0.47, "HSE06": 0.55}, {"member": "I", "r²SCAN+rVV10": 0.39, "RPBE": 0.35, "rev-vdW-DF2": 0.35, "HSE06": 0.44}], "agreement": {"margin": 0.03, "all methods": {"on_each_member's_sign": {"agree": 4, "disagree": 0}, "on_each_pair's_order": {"agree": 6, "disagree": 0}}, "RPBE against r²SCAN+rVV10": {"on_each_member's_sign": {"agree": 4, "disagree": 0}, "on_each_pair's_order": {"agree": 6, "disagree": 0}, "mean_difference": -0.0375, "mean_absolute_difference_as_percent_of_the_mean_size": 7.2, "mean_absolute_difference_in_changes_between_members_as_percent_of_their_mean_size": 4.0}, "rev-vdW-DF2 against r²SCAN+rVV10": {"on_each_member's_sign": {"agree": 4, "disagree": 0}, "on_each_pair's_order": {"agree": 6, "disagree": 0}, "mean_difference": -0.0325, "mean_absolute_difference_as_percent_of_the_mean_size": 6.2, "mean_absolute_difference_in_changes_between_members_as_percent_of_their_mean_size": 9.3}, "HSE06 against r²SCAN+rVV10": {"on_each_member's_sign": {"agree": 4, "disagree": 0}, "on_each_pair's_order": {"agree": 6, "disagree": 0}, "mean_difference": 0.0425, "mean_absolute_difference_as_percent_of_the_mean_size": 8.1, "mean_absolute_difference_in_changes_between_members_as_percent_of_their_mean_size": 4.0}}}, {"quantity": "the energy to take off SiX(g), in eV", "methods_and_checks": ["r²SCAN+rVV10. Each value is one local removal from the lowest structure that a search found, with ligands from within 5 Å. What stays behind was only relaxed, so a value is an upper bound, and can jump by several eV between members with the atom that was within reach and how well its hole heals. All the methods share those structures, so their agreement doesn't make such a jump a trend in etching. None has been checked against a measurement. RPBE, rev-vdW-DF2 and HSE06 are single points on the r²SCAN+rVV10 structures and lattice, and of those only rev-vdW-DF2 has dispersion. The cell keeps the untreated lattice, so a modified layer can be strained. Energies have no zero-point, thermal or spin–orbit terms, and none is a barrier."], "members": [{"member": "F", "note": "Bonds cut: 3 Si–Si. It had 1 of its 1 ligand already. Its own record lists a doubt.", "r²SCAN+rVV10": 6.3, "RPBE": 5.21, "rev-vdW-DF2": 5.66, "HSE06": 6.24}, {"member": "Cl", "note": "Bonds cut: 3 Si–Si. It had 1 of its 1 ligand already. Its own record lists a doubt.", "r²SCAN+rVV10": 6.39, "RPBE": 5.19, "rev-vdW-DF2": 5.8, "HSE06": 6.27}, {"member": "Br", "note": "Bonds cut: 3 Si–Si. It had 1 of its 1 ligand already. Its own record lists a doubt.", "r²SCAN+rVV10": 6.42, "RPBE": 5.17, "rev-vdW-DF2": 5.84, "HSE06": 6.27}, {"member": "I", "note": "Bonds cut: 3 Si–Si. It had 1 of its 1 ligand already. Its own record lists a doubt.", "r²SCAN+rVV10": 6.48, "RPBE": 5.15, "rev-vdW-DF2": 5.91, "HSE06": 6.29}], "agreement": {"margin": 0.03, "all methods": {"on_each_member's_sign": {"agree": 4, "disagree": 0}, "on_each_pair's_order": {"agree": 0, "disagree": 3, "too_close_to_tell": 3}}, "RPBE against r²SCAN+rVV10": {"on_each_member's_sign": {"agree": 4, "disagree": 0}, "on_each_pair's_order": {"agree": 0, "disagree": 3, "too_close_to_tell": 3}, "mean_difference": -1.22, "mean_absolute_difference_as_percent_of_the_mean_size": 19.0, "mean_absolute_difference_in_changes_between_members_as_percent_of_their_mean_size": 135.1}, "rev-vdW-DF2 against r²SCAN+rVV10": {"on_each_member's_sign": {"agree": 4, "disagree": 0}, "on_each_pair's_order": {"agree": 5, "disagree": 0, "too_close_to_tell": 1}, "mean_difference": -0.595, "mean_absolute_difference_as_percent_of_the_mean_size": 9.3, "mean_absolute_difference_in_changes_between_members_as_percent_of_their_mean_size": 38.6}, "HSE06 against r²SCAN+rVV10": {"on_each_member's_sign": {"agree": 4, "disagree": 0}, "on_each_pair's_order": {"agree": 1, "disagree": 0, "too_close_to_tell": 5}, "mean_difference": -0.13, "mean_absolute_difference_as_percent_of_the_mean_size": 2.0, "mean_absolute_difference_in_changes_between_members_as_percent_of_their_mean_size": 73.7}}}, {"quantity": "the energy to take off SiX₂(g), in eV", "methods_and_checks": ["r²SCAN+rVV10. Each value is one local removal from the lowest structure that a search found, with ligands from within 5 Å. What stays behind was only relaxed, so a value is an upper bound, and can jump by several eV between members with the atom that was within reach and how well its hole heals. All the methods share those structures, so their agreement doesn't make such a jump a trend in etching. None has been checked against a measurement. RPBE, rev-vdW-DF2 and HSE06 are single points on the r²SCAN+rVV10 structures and lattice, and of those only rev-vdW-DF2 has dispersion. The cell keeps the untreated lattice, so a modified layer can be strained. Energies have no zero-point, thermal or spin–orbit terms, and none is a barrier."], "members": [{"member": "F", "note": "Bonds cut: 2 Si–F, 3 Si–Si and 1 Si–H. It had none of its 2 ligands, and took 2 from other atoms.", "r²SCAN+rVV10": 5.9, "RPBE": 5.0, "rev-vdW-DF2": 5.44, "HSE06": 5.8}, {"member": "Cl", "note": "Bonds cut: 3 Si–Si, 1 Si–H and 2 Si–Cl. It had none of its 2 ligands, and took 2 from other atoms.", "r²SCAN+rVV10": 6.56, "RPBE": 5.4, "rev-vdW-DF2": 6.15, "HSE06": 6.32}, {"member": "Br", "note": "Bonds cut: 3 Si–Si, 1 Si–H and 2 Si–Br. It had none of its 2 ligands, and took 2 from other atoms.", "r²SCAN+rVV10": 6.71, "RPBE": 5.32, "rev-vdW-DF2": 6.2, "HSE06": 6.41}, {"member": "I", "note": "Bonds cut: 3 Si–Si, 1 Si–H and 2 Si–I. It had none of its 2 ligands, and took 2 from other atoms.", "r²SCAN+rVV10": 6.93, "RPBE": 5.5, "rev-vdW-DF2": 6.52, "HSE06": 6.56}], "agreement": {"margin": 0.03, "all methods": {"on_each_member's_sign": {"agree": 4, "disagree": 0}, "on_each_pair's_order": {"agree": 5, "disagree": 1}}, "RPBE against r²SCAN+rVV10": {"on_each_member's_sign": {"agree": 4, "disagree": 0}, "on_each_pair's_order": {"agree": 5, "disagree": 1}, "mean_difference": -1.22, "mean_absolute_difference_as_percent_of_the_mean_size": 18.7, "mean_absolute_difference_in_changes_between_members_as_percent_of_their_mean_size": 56.2}, "rev-vdW-DF2 against r²SCAN+rVV10": {"on_each_member's_sign": {"agree": 4, "disagree": 0}, "on_each_pair's_order": {"agree": 6, "disagree": 0}, "mean_difference": -0.447, "mean_absolute_difference_as_percent_of_the_mean_size": 6.9, "mean_absolute_difference_in_changes_between_members_as_percent_of_their_mean_size": 10.8}, "HSE06 against r²SCAN+rVV10": {"on_each_member's_sign": {"agree": 4, "disagree": 0}, "on_each_pair's_order": {"agree": 6, "disagree": 0}, "mean_difference": -0.252, "mean_absolute_difference_as_percent_of_the_mean_size": 3.9, "mean_absolute_difference_in_changes_between_members_as_percent_of_their_mean_size": 26.9}}}]}